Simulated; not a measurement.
{"formula": "BaFeCoAs2", "space_group": "I-4m2", "property": "magnetic ordering temperature, exchange couplings and magnons", "method": {"name": "r²SCAN linear response, with a classical Monte Carlo", "program": "The DFT code and UppASD 6.0.2"}, "notes": ["The spins are turned slightly, with all the electrons free to relax, and the energy is mapped on E = −Σ J e·e over pairs of unit vectors, so a positive J favours parallel spins.", "The response is on a k-mesh of 540 points, with 112 empty bands and a smearing of 0.1 eV.", "The Curie–Weiss temperature is much rougher than an ordering temperature, and can have the wrong sign where couplings compete.", "A coupling's neighbours are the number of such pairs that an atom of its first site has, on average.", "The remaining notes are on the crystal's structure and ground state.", "r²SCAN puts the magnetic metals Cr, Fe and Co too low in energy beside many of their compounds, so one that has been made can seem unstable, most of all where that element is among its competing phases.", "r²SCAN can give a metal moments that are too large, or that the real one lacks, and can choose the wrong order."], "caution": "Some of these results are doubtful; see the notes after them.", "structure": {"cell": {"a": 3.998, "c": 12.99}, "sites": [["Ba", "2a", 0, 0, 0], ["Fe", "2c", 0, 0.5, 0.25], ["Co", "2d", 0, 0.5, 0.75], ["As", "4e", 0, 0, 0.3522]], "relaxed_in": "r²SCAN", "starting_structure": "a calculated one from the Alexandria database"}, "values": {"neel_temperature_K": 564, "mean_field_temperature_K": 942, "curie_weiss_temperature_K": -518, "model_keeps_the_order": true, "magnon_bandwidth_meV": 231, "fastest_magnon_speed_km_per_s": 85, "slowest_magnon_speed_km_per_s": 36, "mean_spins_with_what_they_induce_μB": {"Fe": 2.95, "Co": 1.67}, "chief_couplings": [{"pair": "Fe–Co", "distance_Å": 2.83, "neighbours": 2, "spins": "opposed", "J_meV": -20.5}, {"pair": "Fe–Co", "distance_Å": 2.83, "neighbours": 2, "spins": "parallel", "J_meV": 2.3}, {"pair": "Fe–Co", "distance_Å": 6.32, "neighbours": 4, "spins": "parallel", "J_meV": 1.7}, {"pair": "Fe–Co", "distance_Å": 6.32, "neighbours": 4, "spins": "opposed", "J_meV": 0.2}, {"pair": "Fe–Co", "distance_Å": 6.5, "neighbours": 2, "spins": "opposed", "J_meV": -3.6}, {"pair": "Fe–Fe", "distance_Å": 4.0, "neighbours": 4, "spins": "opposed", "J_meV": -45.3}, {"pair": "Fe–Fe", "distance_Å": 5.65, "neighbours": 2, "spins": "parallel", "J_meV": 16.1}, {"pair": "Fe–Fe", "distance_Å": 5.65, "neighbours": 2, "spins": "parallel", "J_meV": 7.5}, {"pair": "Fe–Fe", "distance_Å": 7.08, "neighbours": 8, "spins": "half opposed", "J_meV": 2.1}, {"pair": "Co–Co", "distance_Å": 4.0, "neighbours": 4, "spins": "opposed", "J_meV": -22.1}, {"pair": "Co–Co", "distance_Å": 5.65, "neighbours": 2, "spins": "parallel", "J_meV": 5.5}, {"pair": "Co–Co", "distance_Å": 5.65, "neighbours": 2, "spins": "parallel", "J_meV": -1.0}]}, "ground_state": {"method": "r²SCAN", "program": "dft", "energy_above_hull_meV_per_atom": 48, "magnetic_order": "antiferromagnetic"}, "notes_on_the_results": {"notes": ["In this calculation it is a metal.", "All of one atom's couplings add up to: Fe +300, Co +163 meV. In such a sum each counts as positive where it favours this order. The model fades them out between 7 and 14 Å, and each sum is of the faded ones, though the chief couplings are given whole. Pairs that the crystal's symmetry relates have different couplings in this order, which no Heisenberg model on a rigid lattice would give. One cause may be that the order strains the cell, so that the pairs' lengths differ from those listed by up to 0.07 Å. The couplings are therefore averaged for all but the magnons, and then add up to: Fe +258, Co +121 meV. In the model, parallel spins lie 159 meV per spin above this order, with the structure held.", "This order isn't quite stable in the model, but cooling it in UppASD finds nothing that is lower by a thousandth of its energy.", "Near its ordering temperature its more weakly coupled spins have lost most of their order, which loosens the ties among the rest. So that temperature is from a second Monte Carlo, on a larger sample that is shaped for the stiffness left there. It is only an estimate, and may be the temperature at which the order spreads across one of that sample's layers.", "The magnons are from linear spin-wave theory without anisotropy. The higher magnons would be broadened by the electrons' spin flips.", "The remaining notes are on the crystal's structure and ground state.", "In its magnetic order, a distortion strains the crystal by up to 1.2%, which is averaged out in the structure that is given."]}, "run_times": {"this_property": ["r²SCAN single point (10 atoms, 96 k-points, spin-polarised, light settings): 14 s on 4 vCPUs (AMD EPYC).", "r²SCAN single point with exchange couplings (10 atoms, 540 k-points, spin-polarised): 47 min on 16 vCPUs (AMD EPYC).", "UppASD, classical Heisenberg Monte Carlo temperature scan with the model's ground state and spin waves (4 spins and 420 couplings per cell, supercells of some thousands of spins): 36 s on 16 vCPUs (AMD EPYC).", "UppASD, classical Heisenberg Monte Carlo temperature scan on a larger sample (a supercell of some tens of thousands of spins): 3.9 min on 16 vCPUs (AMD EPYC).", "Together these used 14 vCPU-hours."]}}